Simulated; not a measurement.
{"formula": "MgBr2", "space_group": "R-3m", "property": "effective masses", "method": {"name": "r²SCAN+rVV10 without spin–orbit coupling or phonons, as the bare bands' conductivity masses, averaged over each edge's carriers at 300 K", "program": "The DFT code and BoltzTraP2 26.3.1", "known_error": "In our tests against HSE06 with spin–orbit coupling, r²SCAN's mean masses were 8% off for the electrons of 12 semiconductors and 13% off for the holes of nine, which were mostly too light."}, "notes": ["A carrier's mass is the harmonic mean over directions.", "The distance to the next band is the least at one k-point, among the states within 0.1 eV of the edge.", "The remaining notes are on the crystal's structure and ground state.", "The gap of a halide in r²SCAN+rVV10 is typically 25 to 35% too narrow, by our tests."], "structure": {"cell": {"a": 3.829, "c": 18.839}, "sites": [["Mg", "3a", 0, 0, 0], ["Br", "6c", 0, 0, 0.2538]], "relaxed_in": "r²SCAN+rVV10", "starting_structure": "a calculated one from the Alexandria database"}, "values": {"electron_mass_mₑ": 0.3, "electron_masses_by_direction_mₑ": {"in the ab plane": 0.28, "along c": 0.34}, "electron_density_of_states_mass_mₑ": 0.3, "effective_density_of_conduction_states_at_300_K_per_cm3": 4e+18, "conduction_bottom_at": "Γ", "distance_to_the_next_conduction_band_eV": 1.34, "hole_mass_mₑ": 1.3, "hole_masses_by_direction_mₑ": {"in the ab plane": 4.7, "along c": 0.54}, "hole_density_of_states_mass_mₑ": 2.5, "effective_density_of_valence_states_at_300_K_per_cm3": 1e+20, "valence_top_at": "Γ", "distance_to_the_next_valence_band_eV": 0.07}, "ground_state": {"method": "r²SCAN+rVV10", "program": "dft", "energy_above_hull_meV_per_atom": 0, "magnetic_order": "none"}, "run_times": {"this_property": ["r²SCAN+rVV10 single point with band energies, 5 runs (3 atoms, 108 k-points): from 5 s (bands at 98 k-points) to 8 s (bands at 320 k-points) on 4 vCPUs (Intel Xeon), summing to 32 s.", "BoltzTraP2, band interpolation and Boltzmann transport (3 atoms, 4 bands, 591 irreducible k-points): 8 s on 4 vCPUs (AMD EPYC).", "Together these used 2.7 vCPU-minutes."]}}